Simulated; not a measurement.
{"formula": "MnCr2S4", "space_group": "Fd-3m", "property": "vacancy", "of": {"defect": "Cr vacancy", "ends_as": "Mn on Cr's site beside a vacancy of Mn", "charge": 0}, "method": {"name": "r²SCAN supercell, relaxed in a fixed cell", "program": "dft", "known_error": "In 25 pure metals the vacancy's energy was 0.3 eV from the measured one on average and up to 1.1 eV off, and five vacancies other than O's in compounds with a gap were 0.2 to 1.1 eV too low; no alloy or metallic compound was checked, and of magnetic compounds only two oxides, whose O vacancies were 0.3 and 0.9 eV too high."}, "notes": ["It is in a ferrimagnetic supercell of 70 atoms that repeats every 10.1 Å.", "In the compound the chemical potential of Cr is at most its element's, and wherever it is lower, the vacancy costs less by as much.", "Only the neutral defect was calculated, though in a crystal with a gap a charged one may cost less.", "The remaining notes are on the crystal's structure and ground state.", "r²SCAN can choose the wrong magnetic order, or give one to a crystal that really has none."], "caution": "The crystal's structure or ground state is in some doubt; see the notes after the results.", "structure": {"origin_choice": 2, "cell": {"a": 10.104}, "sites": [["Mn", "8a", 0.125, 0.125, 0.125], ["Cr", "16d", 0.5, 0.5, 0.5], ["S", "32e", 0.2612, 0.2612, 0.2612]], "relaxed_in": "r²SCAN", "starting_structure": "a measured one from the Crystallography Open Database"}, "values": {"formation_energy_with_its_atom_put_in_its_element_eV": 3.81, "the_same_with_no_atom_moved_eV": 5.58, "element_as": "antiferromagnetic bcc Cr (space group Im-3m)", "change_of_net_moment_muB": 4.0}, "ground_state": {"method": "r²SCAN", "program": "dft", "energy_above_hull_meV_per_atom": 0, "magnetic_order": "ferrimagnetic"}, "notes_on_the_results": {"notes": ["Relaxing moves the nearest atoms: 6 S by 0.03 Å inwards on average. One Mn atom moves into the empty site and leaves its own, so the defect is an antisite beside a vacancy of Mn. The distances that shorten by 0.4 Å or more, to under 3.6 Å, are 2 Mn–S from 5.38 to 2.37 Å, 2 Mn–S from 4.23 to 2.42 Å, 1 Mn–S from 6.41 to 2.45 Å, 2 Cr–Mn from 4.19 to 3.48 Å and 1 Cr–Mn from 6.55 to 3.54 Å.", "The crystal's gap in r²SCAN is 1.45 eV, and the vacancy leaves 2.0 empty states in it, about 0.9 eV above the valence band, and 1.0 empty states about 0.2 eV above the valence band. Its filled levels lie up to about 0.2 eV above the valence band.", "A learned potential (PET-OMat) gave DFT its first guess, and found no other low minimum by pushing the atoms around this vacancy. Five further starting structures for DFT had a new bond between two of the vacancy's anions, or one anion moved into the empty site. Those gave no clearly lower form. The potential also relaxed nearby atoms of other elements into the empty site. Only its lowest result was a further starting structure for DFT, with one Mn moved in from 4.2 Å away. That led to the lowest form. No run began with a new bond between the anions around the site that the Mn left, which might lower the form with the moved Mn. A form with the site still empty could persist behind a barrier, which wasn't calculated. Such a search can miss a still lower form. Also relaxed: the same site from its first guess, 1.45 eV higher (its largest move is S's 0.16 Å); the same site from a starting structure with bonded anions, 2.40 eV higher (its largest move is S's 0.74 Å and its shortest new contact is S–S at 2.15 Å); the same site from a starting structure with bonded anions, 2.65 eV higher (its largest move is S's 0.57 Å and its shortest new contact is S–S at 2.18 Å); the same site from a starting structure with an anion in the empty site, 3.29 eV higher; the same site from a starting structure with an anion in the empty site, 3.30 eV higher. Part of that comparison is only on the relaxation's coarser k-points.", "The remaining notes are on the crystal's structure and ground state.", "Without a U, the gap in r²SCAN of a compound with moments on an open d shell can be several times too narrow."]}, "run_times": {"this_property": ["The learned potential PET-OMat, relaxations of a supercell with a vacancy (69 atoms, 1 defect position): 39 s on 16 vCPUs (AMD EPYC).", "r²SCAN relaxation in a fixed cell, 6 runs (69 atoms, 4 k-points, spin-polarised): from 40 s (5 steps) to 2.0 min (17 steps) on 16 vCPUs (AMD EPYC), summing to 7.1 min.", "r²SCAN single point, 4 runs (69 atoms, spin-polarised): from 26 s (4 k-points) to 2.0 min (3×3×3 k-mesh) on 16 vCPUs (AMD EPYC), summing to 3.5 min.", "r²SCAN single point, 2 runs (14 atoms, spin-polarised): 9 s (20 k-points) and 21 s (135 k-points) on 4 vCPUs (AMD EPYC).", "r²SCAN relaxation in a fixed cell, 3 runs (4 k-points, spin-polarised, 4 steps): from 31 s (70 atoms) to 48 s (69 atoms) on 16 vCPUs (Intel Xeon), summing to 2.1 min.", "r²SCAN single point, 3 runs (69 atoms, 4 k-points, spin-polarised): 3.1 to 3.9 min each on 4 vCPUs (Intel Xeon), summing to 11 min.", "r²SCAN single point (69 atoms, 3×3×3 k-mesh, spin-polarised): 2.5 min on 16 vCPUs (Intel Xeon).", "Together these used 5.0 vCPU-hours.", "Its runs, timed or not, include those on the perfect crystal, but not any shared ones behind its element's energy.", "Besides those, the learned potential PET-OMat, relaxations with an atom of another element moved into the empty site: 9 min on 16 vCPUs (AMD EPYC), for 64 vacancies at once."]}}